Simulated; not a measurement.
{"formula": "Au2Be", "space_group": "I4/mmm", "property": "Bader charges", "method": {"name": "r²SCAN, with Bader's analysis of the density", "program": "our DFT code", "known_error": "In our tests on over 100 crystals, our DFT code's and VASP's mean charges of an element differed by 0.01 e in the median, and by about 0.3 e at most, in perchlorates, where our DFT code's match a calculation with all the electrons."}, "notes": ["A Bader charge is not an oxidation state: in a salt it's usually smaller, and in an alloy it also counts how the atoms share the space.", "Our own script averages the atoms' charges, and gives any maximum of the density on a bond between two like atoms of a non-metal or metalloid to those atoms.", "Electrons between the atoms, as in an electride, count as an atom's unless the density has a maximum there.", "The values leave out spin–orbit coupling."], "caution": "The crystal's structure or ground state is in some doubt; see the notes after the results.", "values": {"mean_charges_e": {"Au": -0.79, "Be": 1.59}, "mean_basin_volumes_Å3": {"Au": 20.3, "Be": 2.4}}, "structure": {"cell": {"a": 2.899, "c": 10.239}, "sites": [["Au", "4e", 0, 0, 0.3582], ["Be", "2a", 0, 0, 0]], "relaxed_in": "r²SCAN", "starting_structure": "a calculated one from the Materials Project"}, "ground_state": {"method": "r²SCAN", "program": "our DFT code", "energy_above_hull_meV_per_atom": 0, "magnetic_order": "none"}, "notes_on_the_results": {"notes": ["The remaining notes are on the crystal's structure and ground state.", "Learned potentials relaxed some other structures of this formula and put them higher, and DFT didn't calculate them, so one may still be lower."]}, "run_times": {"this_property": ["Our DFT code, r²SCAN single point with Bader charges (3 atoms, 6,561 k-points): 7 s on 4 vCPUs (AMD EPYC)."]}}